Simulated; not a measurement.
{"kind": "a ferroelectric domain wall in a random alloy", "material": "Hf₀.₉₂₉Ti₀.₀₇₁O₂", "phase": "the polar orthorhombic phase (Pca2₁), with its long axis a, its polar and spacer layers of oxygen stacked along b, and its polar axis c. Its non-polar parent is taken as the cubic fluorite", "condition": "on its own relaxed lattice", "wall": "180° wall on (010), with the tetragonal pattern reversed and the polar layers in register, which is locally Pbca", "domains": "B is A under the operation (a,b,−c) about a cation's site of the cubic fluorite. The tetragonal pattern is the oxygen columns' alternating shift along a.", "route": "As the wall moves, the threefold oxygens pass through the cations' plane, into the next tetrahedron along c. A layer that is half switched shears towards the monoclinic phase, and isn't counted as a form of this wall.", "method": "Plane-wave PAW DFT at 0 K, with no applied field and no zero-point energy, in the DFT code, whose builds are named with the runs below. The main method is r²SCAN+rVV10, on whose forces the structures were relaxed. The periodic cell has 168 sites and two walls, and is 35 Å long. It holds one random arrangement (number 1), with the guests spread evenly over the planes, and its lattice is the single domain's, relaxed in the host's shape. The wall's energy is the mean of four walls, from two cells in which the domains have changed places, so that the alloy's local preference for either domain cancels. One wall was then put at four places, 5.0 Å apart, which climbing elastic bands join. The learned potential PET-MAD proposed starts and steps. It relaxed 6 shaken copies of each single domain, 11 of each place of the wall and several starting paths for each band, and DFT tried the lowest. A copy of a single domain in which a row had reversed wasn't counted, though in a rich alloy one can be lower. The values in r²SCAN, PBEsol, LDA and HSE06 are single points on the main method's structures, stretched as each one's lattice of the pure host is, which tend to agree better than separate relaxations would. In a rich alloy the pure host's stretch leaves the other methods under stress. The DFT code's energies are on a shifted 2×2×1 k-mesh, at a cutoff of 540 eV (510 in HSE06). Its search for lower electronic states was on for each of those points, which were closed shells, without spin.", "numerical_checks": "One arrangement in a small cell is only a sample. Along one series of AlScN the wall's energy strayed from a smooth trend by up to about 20%. Barriers hold only for the cell that is named, since in AlN eight lone defects' effects on one changed by 100% of their mean size, on average, in a cell of twice the area.", "series": ["The 180° wall on (010), with the tetragonal pattern reversed and the polar layers in register, which is locally Pbca, moving so that the threefold oxygens pass through the cations' plane, into the next tetrahedron along c, in HfO₂ alloyed with Ti, in arrangement 1, changing the share of its Hf that is replaced", "The 180° wall on (010), with the tetragonal pattern reversed and the polar layers in register, which is locally Pbca, moving so that the threefold oxygens pass through the cations' plane, into the next tetrahedron along c, in HfO₂ with about 6% of its Hf replaced, in arrangement 1, changing the guests"], "lab_check": "No measured wall energy, barrier or binding energy was found for HfO₂ or ZrO₂, so these values are unchecked. Of the first twelve 180° walls calculated in Hf₀.₅Zr₀.₅O₂, the main method's lowest is the one that is locally Pbca, which is the one that has been imaged (PMC8814215). That is a weak test, since earlier calculations agree. A preprint's line scans find more La at two of HfO₂'s walls than in the domains (arXiv:2603.15041), and our mark, set beforehand, was that La paired with a vacancy binds by over 0.05 eV at more than half of the walls. It does so at four of the six that were calculated, one of them by only 0.07 eV, and the other two give no binding, since the vacancy hops. That too is weak, as it tests only a sign, and our rule for telling a hop was settled after those runs.", "wall_energy_mJ_per_m2": {"r²SCAN+rVV10": -32, "r²SCAN": -20, "PBEsol": -25, "LDA": -34, "HSE06": -12}, "mean_barrier_of_the_three_steps_in_both_directions_mJ_per_m2": {"r²SCAN+rVV10": 242, "r²SCAN": 251, "PBEsol": 236, "LDA": 247, "HSE06": 274}, "agreement": "The methods agree on the sign of the wall's energy, and span 65% of the largest value. The methods agree on the sign of the mean barrier to one step of the wall, and span 14% of the largest value.", "frame": "The wall lies in the xy plane, with the domain A above it and B below, and a step moves it upwards, so that B grows. From the non-polar parent, A's cations are shifted against its anions towards +x, and B's towards −x, and at a 90° wall both towards +z as well. A row is a line of atoms along x.", "steps": [{"band": 1, "cations_beside_the_oxygens_that_move": {"Hf": 8}, "barrier_upwards_and_downwards_eV": {"r²SCAN+rVV10": [0.857, 0.846], "r²SCAN": [0.896, 0.897], "PBEsol": [0.837, 0.823], "LDA": [0.859, 0.83], "HSE06": [0.976, 0.991]}}, {"band": 2, "cations_beside_the_oxygens_that_move": {"Hf": 7, "Ti": 1}, "barrier_upwards_and_downwards_eV": {"r²SCAN+rVV10": [0.694, 0.706], "r²SCAN": [0.721, 0.724], "PBEsol": [0.668, 0.684], "LDA": [0.698, 0.724], "HSE06": [0.784, 0.777]}}, {"band": 3, "cations_beside_the_oxygens_that_move": {"Hf": 8}, "barrier_upwards_and_downwards_eV": {"r²SCAN+rVV10": [0.834, 0.817], "r²SCAN": [0.87, 0.862], "PBEsol": [0.817, 0.797], "LDA": [0.842, 0.811], "HSE06": [0.945, 0.946]}}], "in_r²SCAN+rVV10": {"lattice_Å": {"a": 5.221, "b": 4.996, "c": 5.027}, "shift_between_the_domains_as_a_share_of_the_pure_host's": 1.003, "wall's_area_in_the_cell_Å2": 52.5, "pure_host's_wall_energy_mJ_per_m2": -39, "bonds_and_charges": {"about": "An ion's neighbours are the counter-ions within 1.27 times the mean of its three shortest bonds.", "in_a_single_domain": {"O": {"least_and_most_Bader_charge": [-1.38, -1.26]}, "Hf": {"ions_by_number_of_neighbours": {"7": 52}, "shortest_mean_longest_bond_Å": [2.012, 2.141, 2.292], "least_and_most_Bader_charge": [2.73, 2.74]}, "Ti": {"ions_by_number_of_neighbours": {"7": 4}, "shortest_mean_longest_bond_Å": [1.867, 2.077, 2.351], "least_and_most_Bader_charge": [2.36, 2.36]}}, "within_2.9_Å_of_the_walls": {"O": {"least_and_most_Bader_charge": [-1.37, -1.27]}, "Hf": {"ions_by_number_of_neighbours": {"7": 16}, "shortest_mean_longest_bond_Å": [2.012, 2.141, 2.245], "least_and_most_Bader_charge": [2.73, 2.73]}}}, "about_the_shift_between_the_domains": "It's the oxygens' travel on this route, which grows as the polar distortion weakens."}, "gap_on_the_k-mesh,_which_misses_Γ,_in_a_single_domain_and_with_the_walls_eV": {"r²SCAN+rVV10": [3.48, 3.48], "HSE06": [4.74, 4.73]}, "structure_in_r²SCAN+rVV10": {"about": "The atoms within 2.9 Å of the plane where the domains were joined, in Å.", "cell": [[5.027, 5.221, 0.0], [-5.027, 5.221, 0.0], [-0.01, -0.005, 34.906]], "atoms": ["O -0.662 1.930 -2.126", "O -3.172 5.876 -2.110", "O -0.648 4.545 -2.887", "O 1.867 3.266 -2.891", "O -0.648 7.167 -2.108", "O -3.160 0.653 -2.113", "O -5.684 4.535 -2.853", "Hf -0.011 0.171 -1.144", "Hf 2.510 2.424 -1.168", "Hf -0.005 5.391 -1.173", "Hf -2.519 2.427 -1.172", "O 1.245 1.360 0.219", "O -1.269 6.468 0.233", "O 1.216 3.846 -0.231", "O 3.717 3.963 -0.168", "O 1.250 6.583 0.224", "O -1.272 1.250 0.221", "O -3.817 3.847 -0.232", "O -1.301 3.971 -0.234", "Hf -0.039 2.789 1.149", "Hf -2.564 5.044 1.146", "Hf -0.047 7.992 1.151", "Hf 2.452 5.049 1.165", "O 0.665 1.966 2.880", "O -1.961 5.929 2.888", "O 0.570 4.586 2.075", "O 3.066 3.248 2.222", "O 0.628 7.164 2.860", "O -1.883 0.683 2.856", "O -4.438 4.554 2.091", "O -1.896 3.296 2.115"]}, "run_times": ["r²SCAN+rVV10 relaxation of the unit cell, with starts or steps proposed by the learned potential PET-MAD, and its Berry phases (12 atoms): 73 s on 8 vCPUs (AMD EPYC).", "r²SCAN+rVV10 relaxations and elastic bands of a clean wall in the DFT code, with starts or steps proposed by the learned potential PET-MAD (84 atoms): 2,595 s on 8 vCPUs (AMD EPYC).", "r²SCAN+rVV10 single points, with a search for lower electronic states (84 atoms): 558 s on 8 vCPUs (AMD EPYC).", "r²SCAN+rVV10 relaxations of the alloy's two single domains, in the DFT code, with starts or steps proposed by the learned potential PET-MAD (168 atoms): 1,203 s on 16 vCPUs (Intel Xeon).", "r²SCAN+rVV10 relaxations of the alloy with the wall at one place, in the DFT code, with starts or steps proposed by the learned potential PET-MAD, 5 runs (168 atoms): 170 to 217 s each on 16 vCPUs (AMD EPYC, Intel Xeon).", "r²SCAN+rVV10 elastic bands of one step of the wall, in the DFT code, with starts or steps proposed by the learned potential PET-MAD, 3 runs (168 atoms): 1,943 to 3,196 s each on 16 vCPUs (AMD EPYC, Intel Xeon).", "r²SCAN+rVV10 single points, with a search for lower electronic states (168 atoms): 1,396 s on 16 vCPUs (AMD EPYC).", "r²SCAN relaxation of the unit cell, with starts or steps proposed by the learned potential PET-MAD, and its Berry phases (12 atoms): 61 s on 8 vCPUs (AMD EPYC).", "r²SCAN single points, with a search for lower electronic states (168 atoms): 2,508 s on 16 vCPUs (Intel Xeon).", "PBEsol relaxation of the unit cell, with starts or steps proposed by the learned potential PET-MAD, and its Berry phases (12 atoms): 63 s on 8 vCPUs (AMD EPYC).", "PBEsol single points, with a search for lower electronic states (168 atoms): 345 s on 16 vCPUs (AMD EPYC).", "LDA relaxation of the unit cell, with starts or steps proposed by the learned potential PET-MAD, and its Berry phases (12 atoms): 55 s on 8 vCPUs (AMD EPYC).", "LDA single points, with a search for lower electronic states (168 atoms): 657 s on 16 vCPUs (Intel Xeon).", "HSE06 relaxation of the unit cell, with starts or steps proposed by the learned potential PET-MAD (12 atoms): 63 s on 8 vCPUs (AMD EPYC).", "HSE06 single points, with a search for lower electronic states (168 atoms): 11,072 s on 16 vCPUs (AMD EPYC)."]}